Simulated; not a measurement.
{"formula": "La2Pt7Ga12", "space_group": "P-6", "property": "orbital make-up of the electronic states", "method": {"name": "r²SCAN, with Löwdin's projections of the states", "program": "our DFT code", "known_error": "In our tests on 61 crystals, our DFT code and VASP agreed within 0.05 eV on a centre and 1 point on a share nine times in ten, but another choice of orbitals often changes a share by 10 to 60% of itself, and typically moves a centre by 0.1 eV, or by 0.3 for an early metal's d and 0.7 for a metal's p."}, "notes": ["Our DFT code projects the states on free atoms' orbitals, made orthogonal by Löwdin's method, and our own script averages over energy, so counts and shares are approximate.", "A shell's centre is the mean energy of the middle 80% of its filled states, over all its element's atoms, and its marks are the means around their 10% and 90% points. Its count includes its share of the bonds, so a formally empty shell has one too.", "Energies are from the Fermi level, and states are counted down to −12 eV, or −17 for La 5d, Ga 4s and Ga 4p. A shell may have gaps between its marks, so its centre is a mean and needn't be a level. Weight in a distant band can pull a mark far out, and the centre too.", "Densities of states are of both spins, and are converged to about 5%, except beside narrow peaks and in dips. Those at the Fermi level are averaged over about 0.1 eV, so beside a steep edge they take in its tail.", "The rest of the states lies in shells that aren't named, such as most elements' outer s, or in no orbital, as between the atoms. Most metals' empty p shells aren't projected on, so their neighbours' counts and shares take in part of that weight.", "The d shell of La is wide enough to take in part of the neighbours' states, so its weight in the filled states and at the Fermi level can be too high.", "The f shell of La is empty in the free atom, so its count is mixed in from other states, and its weight in the filled states and at the Fermi level depends much on the projection.", "These states are calculated without spin–orbit coupling, which would split Pt 5d."], "structure": {"cell": {"a": 10.019, "c": 4.208}, "sites": [["La", "1a", 0, 0, 0], ["La", "1d", "1/3", "2/3", 0.5], ["Pt", "1e", "2/3", "1/3", 0], ["Pt", "3j", 0.0291, 0.4487, 0], ["Pt", "3k", 0.2476, 0.2402, 0.5], ["Ga", "3j", 0.1404, 0.7467, 0], ["Ga", "3j", 0.373, 0.1992, 0], ["Ga", "3k", 0.0182, 0.2778, 0.5], ["Ga", "3k", 0.5384, 0.4181, 0.5]], "relaxed_in": "r²SCAN", "starting_structure": "a calculated one from the Alexandria database"}, "values": {"filled_shells": {"La 5d": {"electrons_per_atom": 2.1, "centre_eV": -3.06, "lower_mark_eV": -7.6, "upper_mark_eV": -0.5}, "La 4f": {"electrons_per_atom": 0.2, "centre_eV": -2.08, "lower_mark_eV": -5.3, "upper_mark_eV": -0.3}, "Pt 5d": {"electrons_per_atom": 8.9, "centre_eV": -4.04, "lower_mark_eV": -5.9, "upper_mark_eV": -2.4}, "Ga 4s": {"electrons_per_atom": 1.1, "centre_eV": -7.05, "lower_mark_eV": -10.2, "upper_mark_eV": -1.9}, "Ga 4p": {"electrons_per_atom": 2.1, "centre_eV": -4.18, "lower_mark_eV": -8.8, "upper_mark_eV": -0.8}}, "states_at_the_fermi_level_per_eV_per_atom": 0.23, "mean_states_per_eV_per_atom_in_ranges_from_the_fermi_level": {"−1.5 to 0 eV": 0.35, "−0.3 to 0 eV": 0.25, "0 to 0.3 eV": 0.23, "0 to 1.5 eV": 0.33}, "shares_at_the_fermi_level_percent": {"Ga 4p": 43, "Pt 5d": 21, "La 5d": 18, "Ga 4s": 8, "La 4f": 2, "the rest": 7}, "states_at_the_fermi_level_per_eV_per_atom_of_its_element": {"La 5d": 0.43, "La 4f": 0.055, "Pt 5d": 0.15, "Ga 4s": 0.034, "Ga 4p": 0.17}}, "ground_state": {"method": "r²SCAN", "program": "our DFT code", "energy_above_hull_meV_per_atom": 29, "magnetic_order": "none"}, "notes_on_the_results": {"notes": ["Within 1.5 eV of the Fermi level the density of states, per eV and atom and averaged over about 0.1 eV, is highest (0.46) at the upper end of that range. Within 1.5 eV of the Fermi level it is lowest (0.23) at +0.15 eV."]}, "run_times": {"this_property": ["Our DFT code, r²SCAN single point with density of states (21 atoms, 144 k-points, 1,024-point k-mesh for the density of states): 2.7 min on 16 vCPUs (Intel Xeon)."]}}